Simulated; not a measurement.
{"step": "PH2* → PH* + H*", "face": "CoSi(100)", "about": "Part of a network of reactions for the thermal atomic layer deposition of CoSi on itself. The slab was cut from the crystal at rev-vdW-DF2's lattice (a = 4.419 Å), and is 7.5 Å thick, with its lowest 50% of atoms held and Co and Si outermost. In rev-vdW-DF2 it had the lowest surface energy, by only 1 to 3%, of 29 endings of 6 low-index faces that aren't polar, each in its smallest cell, at chemical potentials midway between those of the film's equilibria with its two neighbouring solids. In rev-vdW-DF2's tests of this slab with Cl, CO and an adatom, a finer k-mesh than the energies' moved an energy of adsorption by up to 0.008 eV (0.5%), a wider cell (where the site was the same) by 0.005 eV (0.3%), and more held layers by 0.01 eV (0.7%), where the percentages are of those energies' mean size. The clean slab has no moment in rev-vdW-DF2, but r²SCAN+rVV10 has a magnetic state that is 20 meV an atom lower, which isn't used.", "method": "Plane-wave PAW DFT in our DFT code. rev-vdW-DF2 made the structures and vibrations, from starts that learned potentials proposed, and r²SCAN+rVV10, optB88-vdW and RPBE are single points on those structures. optB88-vdW is close kin to rev-vdW-DF2, so their agreement shows little, and RPBE has no dispersion, so it binds large fragments too weakly. A star marks what is adsorbed. Each fragment is alone in its cell on a clean face, where a film that grows is crowded and rough. Energies are electronic, with no zero-point energy unless they say so. The slab is Co48Si48, with its lowest 48 atoms held, in a cell of 1.17 nm² by 22.5 Å, with a dipole correction. Its k-mesh is 2×2 shifted for structures and 3×3 for energies, which are extrapolated from a Gaussian smearing of 0.2 eV. Each energy had a search for lower electronic states. rev-vdW-DF2's also tested for a magnet, and the other methods have spin only where it found one. Wavenumbers are with the slab held still, so by the reduced mass the stretch of a bond to one of its atoms is too low, by up to about half where that atom is much the lighter. Reactants and products are each at their lowest found, and apart, from runs that aren't among those timed here. Atoms count as bonded within 1.22 times the sum of their covalent radii plus 0.1 Å, and hollows of different stacking aren't told apart.", "search": "The learned potential PET-MAD began 18 scans and 40 guesses with the bonds half made, and refined the lowest, which it also tried at 24 other places. Another learned potential climbed from 32 copies of the lowest tops. DFT tried 2 of the lowest paths, and a lower one may exist. Moves between sites and conformers are taken to be faster than the step. One calculator jumped between all these structures, which is the likely cause of any warning on its trajectory's energy.", "known_errors": ["Against 15 barriers of small molecules on Ru, Rh, Ir and NiAl, derived from measurements (three are those of functionals that match molecular beams, one of them RPBE), the mean absolute error was 0.41 eV (46% of the mean size) in rev-vdW-DF2, 0.50 (55%) in r²SCAN+rVV10, 0.35 (39%) in optB88-vdW and 0.16 (18%) in RPBE. On average rev-vdW-DF2 put the 7 from the gas 0.56 eV (77%) too low, the 5 splittings on the surface 0.29 eV (31%) too low and the 3 recombinations 0.28 eV (22%) too high. In rev-vdW-DF2, 29 differences between them of over 0.2 eV (0.87 on average) were 58% off, and 86% had the right sign. So rev-vdW-DF2 missed our pass mark (0.2 eV and 25%, with differences under 50% off and 85% right in sign). RPBE met it. Trends between faces are barely tested. No measured case had a halogen, a precursor or a large ligand, or was on Mo or a silicide.", "A random 162 steps were searched again on PET-MAD alone, about three times as hard and from another seed. In rev-vdW-DF2 its top was over 0.1 eV lower (about 14% of a typical barrier) in 24, and that much higher in 11. Only 10 of the lower ones were converged saddles that lead to the products, and those were at most 0.5 eV lower.", "As a test of the program alone, VASP made r²SCAN+rVV10 single points on the same structures for 1099 steps of smaller fragments without spin. Its barriers differed from our DFT code's by a mean 0.004 eV (0.6% of their mean size), and by at most 0.03."], "outcome": "The top is a saddle that was converged on DFT's forces, with a negative curvature along its mode. DFT relaxations from its two sides gave the structures before and after it. Those could stop at 0.05 eV/Å, so either may be a shelf and no true minimum.", "top_above_the_reactants_eV": {"rev-vdW-DF2": 0.32, "r²SCAN+rVV10": 0.37, "optB88-vdW": 0.34, "RPBE": 0.32, "range": "0.05 eV, 15% of their mean size (0.05 eV without RPBE)"}, "reaction_energy_eV": {"rev-vdW-DF2": -0.12, "r²SCAN+rVV10": -0.14, "optB88-vdW": -0.01, "RPBE": 0.02, "range": "0.16 eV, of values near zero (0.13 eV without RPBE)", "signs": "too near zero to tell"}, "rates": {"about": "By transition-state theory, at kT/h over the highest in free energy of the top and the two sides, with no tunnelling, diffusion or count of equivalent paths. Where two fragments meet, a constant is per site, and is to be multiplied by both coverages. The adsorbate's atoms vibrate harmonically on a rigid slab, with imaginary modes and those under 50 cm⁻¹ raised to that, which understates the entropy of what is loosely bound.", "°C": [200, 300, 400], "forward": {"rev-vdW-DF2_zero_point_change_to_the_top_eV": -0.09, "rev-vdW-DF2_prefactor_over_the_top_at_300_°C_per_s": "1.1e+13", "log10_rate_constant_per_s": {"rev-vdW-DF2": [10.6, 11.1, 11.4], "r²SCAN+rVV10": [9.9, 10.5, 11.0], "optB88-vdW": [10.3, 10.8, 11.2], "RPBE": [10.5, 11.0, 11.3], "range": [0.7, 0.6, 0.4], "range_without_RPBE": [0.7, 0.6, 0.4]}}, "backward": {"rev-vdW-DF2_zero_point_change_to_the_top_eV": 0.02, "rev-vdW-DF2_prefactor_over_the_top_at_300_°C_per_s": "1.4e+13", "log10_rate_constant_per_s": {"rev-vdW-DF2": [8.3, 9.2, 9.8], "r²SCAN+rVV10": [7.5, 8.5, 9.2], "optB88-vdW": [9.2, 9.9, 10.4], "RPBE": [9.7, 10.3, 10.8], "range": [2.2, 1.8, 1.6], "range_without_RPBE": [1.7, 1.4, 1.2]}}}, "in_rev-vdW-DF2": {"apart": {"PH2*": "P to 1 Co and 1 Si", "H*": "H to 1 Co and 1 Si", "PH*": "P to 2 Co and 1 Si; H to 1 Co"}, "along_the_path": {"before": {"eV_against_the_top_on_the_structures_mesh": -0.02, "parting_P1–H2_Å": 1.62, "bonded": "P to 1 Co and 1 Si; H to 1 Co"}, "top": {"eV_against_the_top_on_the_structures_mesh": 0.0, "parting_P1–H2_Å": 1.84, "bonded": "P to 1 Co and 1 Si; H to 1 Co"}, "after": {"eV_against_the_top_on_the_structures_mesh": -0.07, "parting_P1–H2_Å": 2.38, "bonded": "P to 1 Co and 1 Si; H to 1 Co and 1 Si"}}, "at_the_top": {"bonds_to_the_slab_Å": {"P1–Si(s)": [2.28], "P1–Co(s)": [2.31], "H2–Co(s)": [1.54]}, "own_bonds_Å": {"P1–H2": 1.84, "P1–H3": 1.44}, "bader_charge_e": -0.49, "bader_charges_e": {"P1": 0.1, "H2": -0.15, "H3": -0.44}, "work_function_eV": {"clean": 4.79, "with_it": 4.84}, "d_band_centre_of_the_bonded_atoms_when_clean_eV": -1.05, "largest_move_of_a_slab_atom_Å": 0.16, "wavenumbers_cm-1": "319i 89 206 318 425 611 792 1746 2208", "structure_Å": "P1 0.00 0.00 2.00; H2 1.24 -1.25 1.48; H3 -0.72 -1.18 2.40; Si(s) -1.18 0.45 0.11; Co(s) 1.06 -0.66 0.07"}}, "run_times": ["a search for a fragment's poses with the learned potential PET-MAD (99 atoms): 117 s on 16 vCPUs (AMD EPYC).", "a search for a step's saddles with the learned potential PET-MAD (99 atoms): 756 s on 16 vCPUs (AMD EPYC).", "rev-vdW-DF2 search for a saddle and its ends in our DFT code, with the learned potential PET-MAD choosing the steps (99 atoms): 3,099 s on 16 vCPUs (Intel Xeon).", "rev-vdW-DF2 relaxation of a slab in our DFT code (96 atoms): 26 s on 16 vCPUs (AMD EPYC).", "rev-vdW-DF2 single point on a slab in our DFT code, with a search for lower electronic states, 3 runs (96 to 99 atoms): 20 to 492 s each on 16 vCPUs (AMD EPYC).", "r²SCAN+rVV10 single point on a slab in our DFT code, with a search for lower electronic states, 2 runs (96 to 99 atoms): 137 to 140 s each on 16 vCPUs (AMD EPYC).", "optB88-vdW single point on a slab in our DFT code, with a search for lower electronic states, 2 runs (96 to 99 atoms): 38 to 49 s each on 16 vCPUs (AMD EPYC).", "RPBE single point on a slab in our DFT code, with a search for lower electronic states, 2 runs (96 to 99 atoms): 33 to 38 s each on 16 vCPUs (AMD EPYC).", "searches for saddles and their ends with a learned potential, and not DFT (99 atoms): 20 s on one shared H100.", "rev-vdW-DF2 force constants of an adsorbate by finite differences in our DFT code (99 atoms): 297 s on 16 vCPUs (AMD EPYC)."]}